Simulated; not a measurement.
{"formula": "Ag2Hf(BO3)2", "space_group": "C2/m", "property": "orbital make-up of the electronic states", "method": {"name": "r²SCAN, with Löwdin's projections of the states", "program": "our DFT code", "known_error": "In our tests on 61 crystals, our DFT code and VASP agreed within 0.05 eV on a centre and 1 point on a share nine times in ten, but another choice of orbitals often changes a share by 10 to 60% of itself, and typically moves a centre by 0.1 eV, or by 0.3 for an early metal's d and 0.7 for a metal's p."}, "notes": ["Our DFT code projects the states on free atoms' orbitals, made orthogonal by Löwdin's method, and our own script averages over energy, so counts and shares are approximate.", "A shell's centre is the mean energy of the middle 80% of its filled states, over all its element's atoms, and its marks are the means around their 10% and 90% points. Its count includes its share of the bonds, so a formally empty shell has one too.", "What a shell has below the lowest energy that is counted, as in the 2s bands of N, O and F, is left out, so its count can be short.", "Energies are from the valence-band top, and states are counted down to −12 eV. A shell may have gaps between its marks, so its centre is a mean and needn't be a level. Weight in a distant band can pull a mark far out, and the centre too.", "The shares of the highest filled and the lowest empty state are means over any states that are degenerate with them. Those within 0.3 eV can differ, since a flatter band nearby can outweigh that state.", "These states are calculated without spin–orbit coupling, which would split Hf 5d.", "The remaining notes are on the crystal's structure and ground state.", "r²SCAN puts Cu's and Ag's filled d levels too high, so such a compound's gap is typically 0.8 to 1.5 eV too narrow, and can close."], "caution": "Some of these results are doubtful; see the notes after them.", "structure": {"cell": {"a": 9.038, "b": 5.243, "c": 6.574, "beta": 123.99}, "sites": [["Ag", "4i", 0.1891, 0, 0.6345], ["Hf", "2a", 0, 0, 0], ["B", "4i", 0.4357, 0, 0.2233], ["O", "4i", 0.2727, 0, 0.1878], ["O", "8j", 0.0218, 0.2746, 0.2434]], "relaxed_in": "r²SCAN", "starting_structure": "a calculated one from the Alexandria database"}, "values": {"filled_shells": {"Ag 4d": {"electrons_per_atom": 9.9, "centre_eV": -1.59, "lower_mark_eV": -3.0, "upper_mark_eV": -0.6}, "Hf 5d": {"electrons_per_atom": 1.8, "centre_eV": -4.62, "lower_mark_eV": -7.1, "upper_mark_eV": -1.9}, "B 2p": {"electrons_per_atom": 1.0, "centre_eV": -5.2, "lower_mark_eV": -6.3, "upper_mark_eV": -3.0}, "O 2p": {"electrons_per_atom": 5.0, "centre_eV": -3.51, "lower_mark_eV": -6.6, "upper_mark_eV": -0.7}}, "shares_within_0.3_eV_of_the_valence_band_top_percent": {"O 2p": 62, "Ag 4d": 36, "Hf 5d": 1, "the rest": 1}, "shares_within_0.3_eV_of_the_conduction_band_bottom_percent": {"O 2p": 4, "Hf 5d": 2, "B 2p": 1, "Ag 4d": 1, "the rest": 91}, "shares_of_the_highest_filled_state_percent": {"O 2p": 67, "Ag 4d": 32, "the rest": 1}, "shares_of_the_lowest_empty_state_percent": {"Hf 5d": 2, "O 2p": 2, "B 2p": 1, "Ag 4d": 1, "the rest": 94}}, "ground_state": {"method": "r²SCAN", "program": "our DFT code", "energy_above_hull_meV_per_atom": 41, "magnetic_order": "none"}, "repeats": [{"of": "the analysis of the shells", "report": ["Our own script projected VASP's r²SCAN states of our DFT code's structure on free atoms' orbitals, made orthogonal by Löwdin's method, so counts and shares are approximate.", "Filled states per atom, of the shells that this analysis covers, with their centre, and in brackets their mean energies around the 10% and the 90% mark: Ag 4d, 9.9 electrons at −1.59 eV (−3.02 to −0.58); Hf 5d, 1.7 electrons at −4.61 eV (−7.09 to −1.88); B 2p, 1.0 electrons at −5.21 eV (−6.32 to −3.02); O 2p, 5.0 electrons at −3.53 eV (−6.58 to −0.73).", "Energies are from the valence-band top, and states are counted down to −12 eV. A shell may have gaps between its marks, and a little weight in a distant band can pull either one far out."]}, {"of": "the analysis of the band edges", "report": ["Our own script projected VASP's r²SCAN states of our DFT code's structure on free atoms' orbitals, made orthogonal by Löwdin's method, so counts and shares are approximate.", "States within 0.3 eV of the valence-band top: 63% O 2p, 36% Ag 4d and 1% Hf 5d. The highest filled state itself is 67% O 2p and 32% Ag 4d.", "States within 0.3 eV of the conduction-band bottom: 4% O 2p, 2% Hf 5d, 1% B 2p, 1% Ag 4d and 91% in other orbitals. The lowest empty state itself is 2% Hf 5d, 2% O 2p, 1% B 2p, 1% Ag 4d and 94% in other orbitals.", "The analysis covers only Ag 4d, Hf 5d, B 2p and O 2p, so any other shell, such as the s of Ag and Hf, counts among the other orbitals, however large its part."]}], "notes_on_the_results": {"notes": ["The rest of the states lies in shells that aren't named, such as most elements' outer s, or in no orbital, as between the atoms. At the conduction-band bottom it is so large that the named shells are a poor description. Most metals' empty p shells aren't projected on, so their neighbours' counts and shares take in part of that weight."]}, "run_times": {"this_property": ["Our DFT code, r²SCAN single point with density of states (11 atoms, 6×6×6 k-mesh, 14×14×14 k-mesh for the density of states): 26 s on 16 vCPUs (AMD EPYC)."]}}